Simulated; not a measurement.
{"title": "Diffusion of Al through MoP, by P vacancies", "series": ["Al in conducting borides, oxides and phosphides, on a non-metal's site", "Guests in MoP, on the P site"], "method": "Plane-wave PAW DFT in our DFT code, in a neutral periodic cell of the ideal crystal, of fixed size, at 0 K, with no zero-point energy or spin–orbit coupling. The learned potential PET-OMat-S 1.0 proposed starting structures, and gives none of the values. r²SCAN relaxed them with quicker settings: a 2×2×2 k-mesh, a smearing of 0.2 eV, coarser grids, larger cores for a host's late metals, and plane waves that fade out around 390 eV. r²SCAN's energies are single points at those structures, on a 5×5×5 mesh (interpolated from a coarser one) with that cutoff at 450 eV and a search for lower electronic and magnetic states, and are extrapolated from a smearing of 0.1 eV to none. PBEsol, RPBE and optB86b-vdW gave single points on the coarse mesh, with spin only where r²SCAN has moments and with those structures stretched to each one's own lattice, and take r²SCAN's correction for the mesh. HSE06 did likewise at r²SCAN's lattice, for r²SCAN's lowest form and highest saddle alone, though a hybrid on so coarse a mesh is unreliable in a conductor.", "search": "The potential found 17 forms and tried 84 paths between them. r²SCAN then made 16 relaxations, screened the saddles that could matter by single points, and made 7 climbing-image elastic bands, from bent starts. No saddle's vibrations were calculated. The search allows one vacancy, within 5.8 Å of the guest, and at most one host atom on a wrong site, so it leaves out clusters of vacancies. This is diffusion through the perfect lattice, while in a real film grain boundaries are often much faster.", "definitions": "The migration barrier is the highest saddle of the lowest path found on which the guest can travel without end, over the defect's lowest form. The pair has to travel as a whole, so the vacancy must also get round the guest, or leave it and come back. A binding energy is positive where the two attract. The activation energies are the highest saddle over the lone guest on its site, with and without the cost of making the vacancy, and hold at low temperature while few guests are paired. But where a vacancy costs less than the binding energy, most guests on these sites are paired in equilibrium, so the one with equilibrium vacancies counts from the pair, and equals the migration barrier. Clusters aren't allowed for. A guest that prefers another sort of site has to pay that difference too. A removed host atom goes to a reservoir at either of two limits. Each is where the host meets that pure element (body-centred cubic Mo; black P) or, if that comes first, where the other element's vacancies cost nothing. Each method has its own limits, which are named as in r²SCAN. These are outer bounds, which ignore antisites, the host's other compounds and any that the guest would form. A relaxation volume is by how much the defect would swell the crystal at a fixed shape (which the bulk modulus also assumes), and directions are on the conventional cell's three axes.", "known_errors": "Against measurements, the main method's activation energies with equilibrium vacancies, taken at a pure element's chemical potential or midway between the two and not at these records' narrower limits, were 51% off on average (2.25 eV, and at worst 101% too high, for Mo in MoSi₂) for 10 cases in TiC, ZrC, NbC, NiAl, MoSi₂, TiSi₂, CoSi₂ and TiN, and 9 were too high. That misses our mark for the values. The other functionals erred alike. The cell's size and the search's limits explain a part. The rest, which wasn't tested, is probably that real samples are off stoichiometry, and diffuse by clusters of defects or along boundaries. So diffusion in a real film may be many decades faster. The barrier wasn't checked apart from the other terms. In tests, a final mesh 1.6 times as dense moved 9 barriers by 0.01 eV on average (0.4% of their size, and 0.03 eV at most), and 21 vacancies' formation energies by 0.03 eV on average (1.4% of their size, and 0.13 eV at most). Cells of twice the size moved 14 barriers by 0.09 eV on average (3.0% of their size, and 0.39 eV at most), and 12 vacancies' formation energies by 0.07 eV on average (2.3% of their size, and 0.29 eV at most). VASP in our DFT code's place moved 7 barriers by 0.01 eV on average (0.3% of their size, and 0.02 eV at most), and 4 vacancies' formation energies by 0.01 eV on average (0.3% of their size, and 0.02 eV at most). The search can miss a lower path or form. Of 53 routes that a test searched again, twice as hard and with other potentials, 4 ended with a saddle or a resting form over 0.1 eV lower, and 2 with one that much higher, by up to 23% of the barrier. Binding energies are less sure in proportion. The denser mesh moved 7 of them by 0.03 eV on average (9% of their size, and 0.06 eV at most), and the larger cells moved 10 by 0.04 eV (10%, and 0.14 eV at most).", "host": {"name": "MoP", "structure": "WC type", "space_group": "P-6m2 (187)", "r²SCAN lattice constants, Å": [3.236, 3.236, 3.181], "r²SCAN bulk modulus, GPa": 233, "supercell": "128 sites, at least 12.73 Å from their images", "formation energy, eV per atom": {"r²SCAN": -0.71, "PBEsol": -0.76, "RPBE": -0.63, "optB86b-vdW": -0.69}, "r²SCAN mean Bader charges, e": {"Mo": 0.81, "P": -0.81}, "r²SCAN chemical potentials, in eV from the pure elements'": {"Mo-rich": {"Mo": 0.0, "P": -1.41}, "P-rich": {"Mo": -1.41, "P": 0.0}}}, "values": {"migration barrier, eV": {"r²SCAN": 1.95, "PBEsol": 1.91, "RPBE": 1.82, "optB86b-vdW": 1.91, "HSE06": 1.99}, "vacancy's formation energy, eV": {"against pure P": {"r²SCAN": 3.21, "PBEsol": 3.21, "RPBE": 2.8, "optB86b-vdW": 3.13}, "Mo-rich": {"r²SCAN": 1.79, "PBEsol": 1.69, "RPBE": 1.54, "optB86b-vdW": 1.76}, "P-rich": {"r²SCAN": 3.21, "PBEsol": 3.21, "RPBE": 2.8, "optB86b-vdW": 3.13}}, "activation energy with equilibrium vacancies, eV": {"Mo-rich": {"r²SCAN": 3.76, "PBEsol": 3.62, "RPBE": 3.37, "optB86b-vdW": 3.68}, "P-rich": {"r²SCAN": 5.17, "PBEsol": 5.14, "RPBE": 4.62, "optB86b-vdW": 5.06}}, "binding energy of the lowest pair, eV": {"r²SCAN": -0.01, "PBEsol": -0.02, "RPBE": -0.01, "optB86b-vdW": -0.02}, "activation energy at a fixed concentration of vacancies, eV": {"r²SCAN": 1.96, "PBEsol": 1.93, "RPBE": 1.83, "optB86b-vdW": 1.93}, "r²SCAN binding energy of a pair 5.6 Å apart, eV": -0.01, "the path's highest hop that moves the guest": {"in which": "the guest moves 3.09 Å", "its top over the lowest pair, eV": {"r²SCAN": 1.27, "PBEsol": 1.3, "RPBE": 1.24, "optB86b-vdW": 1.27}}, "directions": "That barrier is for travel within the (0 0 1) plane or any equivalent. A vacancy that goes further than 5.8 Å from the guest wasn't tried, and might open more directions at that barrier.", "migration barrier in all three dimensions (an upper bound), eV": {"r²SCAN": 4.76, "PBEsol": 4.91, "RPBE": 4.49, "optB86b-vdW": 4.67}, "agreement": "r²SCAN, PBEsol, RPBE and optB86b-vdW put the migration barrier from 1.82 to 1.95 eV, a spread of 7% of r²SCAN's value."}, "rates": {"about": "Each is log₁₀ of a rate in s⁻¹, as ν exp(−E/kT) with that functional's energy. ν is 10 THz, the frequency in a sine-shaped well of the limiting hop's r²SCAN height, length and mass. That leaves out the entropy and the number of equivalent hops, which can add two or more decades, and an error of 0.1 eV is 0.75 decades at 400 °C.", "one pair's passages over the highest saddle": {"100 °C": {"r²SCAN": -13.3, "PBEsol": -12.8, "RPBE": -11.5, "optB86b-vdW": -12.8}, "400 °C": {"r²SCAN": -1.6, "PBEsol": -1.3, "RPBE": -0.6, "optB86b-vdW": -1.3}, "800 °C": {"r²SCAN": 3.9, "PBEsol": 4.0, "RPBE": 4.5, "optB86b-vdW": 4.0}}}, "the lowest form, in r²SCAN": {"form": "The guest is on a site of P, 0.02 Å from its centre. Empty site: P (5.6 Å from the guest).", "guest's nearest atoms' distances, Å": {"Mo": [2.54, 2.54, 2.54, 2.54, 2.54, 2.54], "P": [3.13, 3.13, 3.21, 3.22, 3.24, 3.24, 3.25, 3.25]}, "guest's Bader charge, e": 1.58, "guest's Bader volume, Å³": 7.2, "guest's moment, μB": 0.0, "relaxation volume, Å³": -2.4, "atoms around the guest (x y z from it, Å)": "Mo 1.68 0.97 1.64; Mo 1.68 0.97 -1.64; Mo -1.70 0.95 -1.63; Mo -0.02 -1.95 -1.63; Mo -0.02 -1.95 1.63; Mo -1.70 0.96 1.63; P -0.01 0.00 -3.13; P -0.01 0.00 3.13; P 1.58 -2.80 0.00; P -1.63 2.77 0.00; P 3.24 0.05 0.00; P 1.66 2.79 0.00; P -1.63 -2.81 0.00; P -3.25 0.00 0.00"}, "the highest saddle, in r²SCAN": {"on a hop in which": "an atom of P moves 1.68 Å", "that atom's nearest atoms' distances, Å": {"Mo": [2.29, 2.3, 2.38, 2.38, 2.91, 2.91], "P": [2.47]}, "guest's nearest atoms' distances, Å": {"Mo": [2.53, 2.53, 2.55, 2.55, 2.57, 2.57], "P": [3.08, 3.11, 3.11, 3.19, 3.25]}, "guest's Bader charge, e": 1.53, "guest's Bader volume, Å³": 7.5, "guest's moment, μB": 0.0, "relaxation volume, Å³": 0.0, "atoms around the guest (x y z from it, Å)": "Mo 1.65 0.98 -1.65; Mo 1.65 0.98 1.65; Mo -0.08 -1.96 1.63; Mo -0.08 -1.96 -1.63; Mo -1.76 0.92 1.62; Mo -1.77 0.92 -1.62; P 1.40 2.74 0.00; P -0.06 -0.02 3.11; P -0.06 -0.02 -3.11; P 1.54 -2.79 0.00; P -1.75 2.74 0.00; P -1.69 -2.83 0.00; P -3.32 -0.03 0.00"}, "path": {"about": "Energies here are r²SCAN's with the quicker settings, over form A, which is the lowest with the final ones. These hops can be repeated without end, and each round advances the guest by 2.8 Å along [1 2 0] on average.", "forms": {"A": {"energy, eV": 0.0, "form": "The guest is on a site of P, 0.02 Å from its centre. Empty site: P (5.6 Å from the guest)."}, "B": {"energy, eV": 1.7, "form": "The guest is on a site of P, 0.08 Å from its centre. Empty or shared sites: P (3.2 Å from the guest), P (5.5 Å from the guest). An atom of P (3.8 Å from the guest) lies off the sites, 2.3 Å from an atom of P."}, "C": {"energy, eV": 0.09, "form": "The guest is on a site of P, 0.08 Å from its centre. Empty site: P (3.2 Å from the guest)."}, "D": {"energy, eV": 0.9, "form": "The guest is on a site of P, 0.25 Å from its centre. Empty or shared sites: P (3.5 Å from the guest), P (3.5 Å from the guest). An atom of P lies off the sites, 2.32 Å from the guest."}}, "hops": [{"from": "A", "to": "B", "in which": "an atom of P moves 1.7 Å", "top, eV": 1.89}, {"from": "B", "to": "C", "in which": "an atom of P moves 1.68 Å", "top, eV": 1.92}, {"from": "C", "to": "D", "in which": "an atom of P moves 1.7 Å", "top, eV": 1.41}, {"from": "D", "to": "C", "in which": "an atom of P moves 1.7 Å", "top, eV": 1.41}, {"from": "C", "to": "C", "in which": "the guest moves 3.09 Å", "top, eV": 1.2}, {"from": "C", "to": "B", "in which": "an atom of P moves 1.68 Å", "top, eV": 1.92}, {"from": "B", "to": "A", "in which": "an atom of P moves 1.7 Å", "top, eV": 1.89}]}, "run_times": ["r²SCAN relaxation of the perfect supercell, in our DFT code (128 atoms): 72 s on 16 vCPUs (AMD EPYC).", "r²SCAN single points at the full cutoff, on the fine mesh with a search for lower electronic states, and on the coarse mesh, in our DFT code (128 atoms): 1,116 s on 16 vCPUs (Intel Xeon).", "single points in PBEsol, RPBE, optB86b-vdW, in our DFT code, 4 runs (127 to 128 atoms): 131 to 1,899 s each on 8 vCPUs (AMD EPYC).", "relaxations of a reference crystal or molecule in each functional, in our DFT code, 8 runs (1 to 8 atoms): 5 to 62 s each on 8 vCPUs (AMD EPYC).", "a search for forms and paths with the learned potential PET-OMat-S 1.0, which only proposes structures (127 atoms): 739 s on 8 vCPUs (AMD EPYC).", "a stretch of the search for the lowest path, which is many r²SCAN relaxations and elastic bands, in our DFT code, 2 runs (127 atoms): 840 to 3,064 s each on 16 vCPUs (AMD EPYC).", "r²SCAN single points at the full cutoff, on the fine mesh with a search for lower electronic states, and on the coarse mesh, in our DFT code, 9 runs (127 to 128 atoms): 394 to 771 s each on 32 vCPUs (AMD EPYC, Intel Xeon).", "single points in HSE06, in our DFT code (127 atoms): 52 s on one H200.", "a search for single sites' forms with the learned potential PET-OMat-S 1.0, which only proposes structures, 2 runs (127 to 128 atoms): 66 to 295 s each on 4 vCPUs (AMD EPYC).", "r²SCAN relaxations of one site, in our DFT code, 2 runs (127 to 128 atoms): 105 to 143 s each on 8 vCPUs (AMD EPYC)."]}